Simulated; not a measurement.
{"material": "amorphous Al₀.₈Er₀.₂O₁.₅ on Si", "family": "amorphous insulators on silicon, germanium and other cubic channels", "design": {"channel": "Si", "host": "Al", "guest": "Er", "share": 0.2, "nitrogen": 0}, "what": "one periodic stack of amorphous Al₀.₈Er₀.₂O₁.₅ and Si(001), with two interfaces", "formula": "Al40Er10O91Si88", "method": "A stack is periodic, with two abrupt interfaces on Si(001), and has no native oxide, interlayer, hydrogen or fixed charge. The insulator has just enough extra anions to take the electrons of the faces' cut bonds. The insulator was melted and quenched between the faces by the learned potential PET-MAD, with every mass set to 25 u, under restraints that keep the channel whole, its back bonds free of anions, the anions apart and the film unpolarised. Then r²SCAN relaxed it for up to about eight steps at one k-point, with the channel's inner planes held, and lined up the two sides by the potentials at their atoms. The insulator's edges are medians over 6 cells of the glass alone, which PET-MAD quenched and r²SCAN relaxed. They are from PBE0 with 1/ε∞ of exact exchange, in one snapshot of PET-MAD's zero-point and 300 K vibrations. The channel's edges are HSE06's at r²SCAN's lattice, with the valence edge raised as spin–orbit coupling raises r²SCAN's. The code is our DFT code, but for the channel's lattice and spin–orbit shift and the glass's ε∞, which are VASP's.", "check_against_measurements": {"summary": "This method failed its check, against internal photoemission from one group on 12 channels and photoemission from seven groups on silicon. Between channels, a change in the insulator's conduction edge over the channel's valence edge was 0.68 eV off (root mean square), where 0.5 was allowed and predicting no change gives 0.70. A change of insulator was 0.69 eV off for electrons, against 0.64, and 0.87 for holes, against 0.92. Without silica, both were about twice as far off as predicting no change. Against internal photoemission, the conduction edges of insulators other than silica lay 0.5 eV too low on silicon, on average, and 0.5 eV too high on germanium. Barriers for holes were 0.7 eV too high on average, and Al₂O₃'s and HfO₂'s on silicon 0.9 to 2.3 eV too high. Nine of the alloy channels weren't compared, SiGe among them. The channel's gap, which the barrier for electrons subtracts, is unchecked, as are the density, the permittivity and the bonds.", "properties": {}}, "known_limit": "Where our DFT code holds a lanthanide's 4f shell in the core, it uses pslibrary's PAW files with an added f projector. That projector was set by agreement with VASP, so a repeat in VASP isn't wholly independent.", "caveats": ["The potential feels no long-range field, and it sets where the ions near the interface end up, and so the interface's dipole. Melting eight pairs again in r²SCAN moved their mean barriers by up to 0.7 eV, and the standard errors leave that out.", "A stack has a gap if r²SCAN gives it over 0.3 eV at its one k-point. The others are averaged in, and the mean is unsound if they are the majority.", "The learned potential treated Er as Y. DFT has Er with its 4f shell in the core, so the edges leave out any 4f levels.", "By our own rule, a cell is partly crystallised if its cations' strongest Bragg peak is over half a perfect crystal's. Glassy ones have 0.15 to 0.4 of it, and some lie between.", "The hybrid's gaps of these glasses can miss those of real films by about 2 eV either way. Silica's is 9.9 eV against a measured 8.9 (Afanas'ev and Stesmans, 2000)."], "why_null": "On silicon, melts by this potential put the conduction edges of Al₂O₃, AlN and ZrO₂ 0.9 to 1.7 eV below those from internal photoemission, so such melts' barriers are left null where the cations are mostly Al or mostly Zr.", "against_photoemission": "This very pair wasn't compared. In the check's Al₂O₃ on Si, the insulator's conduction edge over the channel's valence edge is 1.37 eV below the median of 4 series of measurements (whose values span 0.6 eV), and the barrier for holes is 1.87 eV above the median of 6 series of measurements (whose values span 1.0 eV). This design may miss by another amount.", "this_stack": {"electron_barrier_ev": null, "hole_barrier_ev": null, "r2scan_gap_at_one_k_point_ev": 1.248}, "mean_of_all_stacks": {"electron_barrier_ev": null, "hole_barrier_ev": null, "percent_with_a_gap": 100.0}, "partly_crystallised": false, "strongest_bragg_peak_of_the_cations": 0.152, "mean_atom_of_the_channel_faces": {"bonds_to_insulator_anions": 2.0, "bonds_to_insulator_cations": 0.0, "bonds_along_the_face": 0.0, "share_with_under_four_bonds": 0.0}, "largest_force_left_ev_angstrom": 0.082, "quench_ps": 13.8, "structure_from_learned_potential": {"lattice_angstrom": [[10.88, 0.0, 0.0], [0.0, 10.88, 0.0], [0.0, 0.0, 31.319]], "sites_fractional": [["Si", 0.0252, 0.0157, 0.4328], ["Si", 0.2352, 0.2147, 0.4294], ["Si", 0.9795, 0.4776, 0.4308], ["Si", 0.2741, 0.7811, 0.4317], ["Si", 0.4874, 0.9798, 0.4327], ["Si", 0.7709, 0.2739, 0.4364], ["Si", 0.5072, 0.5219, 0.4335], ["Si", 0.7177, 0.7263, 0.4385], ["Si", 0.1264, 0.3686, 0.3908], ["Si", 0.3788, 0.116, 0.3874], ["Si", 0.1275, 0.878, 0.388], ["Si", 0.3732, 0.6299, 0.3895], ["Si", 0.6227, 0.3764, 0.3934], ["Si", 0.8755, 0.1263, 0.3933], ["Si", 0.6278, 0.8712, 0.3913], ["Si", 0.87, 0.6272, 0.3928], ["Si", 0.998, 0.2482, 0.3473], ["Si", 0.2514, 0.9984, 0.3445], ["Si", 0.9981, 0.7489, 0.3482], ["Si", 0.2485, 0.4996, 0.3481], ["Si", 0.5019, 0.2513, 0.3481], ["Si", 0.7522, 0.0005, 0.349], ["Si", 0.5011, 0.7511, 0.3466], ["Si", 0.7471, 0.4997, 0.3482], ["Si", 0.125, 0.125, 0.304], ["Si", 0.375, 0.375, 0.304], ["Si", 0.125, 0.625, 0.304], ["Si", 0.375, 0.875, 0.304], ["Si", 0.625, 0.125, 0.304], ["Si", 0.875, 0.375, 0.304], ["Si", 0.625, 0.625, 0.304], ["Si", 0.875, 0.875, 0.304], ["Si", 0.0, 0.0, 0.2605], ["Si", 0.25, 0.25, 0.2605], ["Si", 0.0, 0.5, 0.2605], ["Si", 0.25, 0.75, 0.2605], ["Si", 0.5, 0.0, 0.2605], ["Si", 0.75, 0.25, 0.2605], ["Si", 0.5, 0.5, 0.2605], ["Si", 0.75, 0.75, 0.2605], ["Si", 0.125, 0.375, 0.2171], ["Si", 0.375, 0.125, 0.2171], ["Si", 0.125, 0.875, 0.2171], ["Si", 0.375, 0.625, 0.2171], ["Si", 0.625, 0.375, 0.2171], ["Si", 0.875, 0.125, 0.2171], ["Si", 0.625, 0.875, 0.2171], ["Si", 0.875, 0.625, 0.2171], ["Si", 0.0, 0.25, 0.1737], ["Si", 0.25, 0.0, 0.1737], ["Si", 0.0, 0.75, 0.1737], ["Si", 0.25, 0.5, 0.1737], ["Si", 0.5, 0.25, 0.1737], ["Si", 0.75, 0.0, 0.1737], ["Si", 0.5, 0.75, 0.1737], ["Si", 0.75, 0.5, 0.1737], ["Si", 0.125, 0.125, 0.1303], ["Si", 0.375, 0.375, 0.1303], ["Si", 0.125, 0.625, 0.1303], ["Si", 0.375, 0.875, 0.1303], ["Si", 0.625, 0.125, 0.1303], ["Si", 0.875, 0.375, 0.1303], ["Si", 0.625, 0.625, 0.1303], ["Si", 0.875, 0.875, 0.1303], ["Si", 0.9948, 0.0047, 0.0884], ["Si", 0.251, 0.2536, 0.0841], ["Si", 0.9976, 0.5036, 0.0845], ["Si", 0.246, 0.7539, 0.0859], ["Si", 0.4956, 0.0055, 0.0834], ["Si", 0.7473, 0.2534, 0.0852], ["Si", 0.4988, 0.5003, 0.0863], ["Si", 0.7453, 0.7544, 0.0864], ["Si", 0.1229, 0.3799, 0.0397], ["Si", 0.3776, 0.1355, 0.0361], ["Si", 0.1145, 0.8814, 0.0446], ["Si", 0.3692, 0.6244, 0.0433], ["Si", 0.6262, 0.3816, 0.0404], ["Si", 0.8762, 0.1296, 0.0431], ["Si", 0.6222, 0.8789, 0.0403], ["Si", 0.8713, 0.6343, 0.0421], ["Si", 0.0169, 0.2348, 0.9972], ["Si", 0.2158, 0.0256, 0.0016], ["Si", 0.9698, 0.7826, 0.9983], ["Si", 0.2613, 0.491, 0.9948], ["Si", 0.4852, 0.2936, 0.9904], ["Si", 0.7671, 0.992, 0.9992], ["Si", 0.5175, 0.723, 0.0007], ["Si", 0.7333, 0.5278, 0.9973], ["Al", 0.8808, 0.3867, 0.921], ["O", 0.0179, 0.4427, 0.7023], ["O", 0.1173, 0.5893, 0.8268], ["O", 0.4482, 0.7493, 0.9537], ["O", 0.2121, 0.7472, 0.4783], ["Er", 0.8957, 0.8332, 0.8067], ["O", 0.7487, 0.9571, 0.7863], ["O", 0.9111, 0.7125, 0.6938], ["O", 0.9165, 0.4911, 0.7816], ["O", 0.3294, 0.1509, 0.5971], ["O", 0.4862, 0.9958, 0.82], ["Al", 0.46, 0.2332, 0.5793], ["Al", 0.992, 0.6581, 0.5896], ["O", 0.4987, 0.4859, 0.6926], ["O", 0.9161, 0.2232, 0.5587], ["O", 0.8769, 0.3779, 0.4475], ["O", 0.5468, 0.6124, 0.6176], ["O", 0.7905, 0.4824, 0.9527], ["Al", 0.7634, 0.2448, 0.7007], ["O", 0.5545, 0.0228, 0.4763], ["Al", 0.574, 0.1374, 0.8299], ["O", 0.9493, 0.0815, 0.8018], ["O", 0.3238, 0.6186, 0.6678], ["O", 0.592, 0.7782, 0.8502], ["O", 0.6464, 0.5408, 0.8029], ["O", 0.428, 0.4814, 0.4738], ["O", 0.5732, 0.7369, 0.7089], ["Al", 0.5136, 0.1464, 0.7367], ["O", 0.9807, 0.935, 0.4732], ["O", 0.2489, 0.531, 0.5271], ["Al", 0.8874, 0.0713, 0.5691], ["Er", 0.8756, 0.3768, 0.5997], ["O", 0.4024, 0.3452, 0.5463], ["O", 0.0223, 0.2791, 0.6339], ["Al", 0.121, 0.3819, 0.6604], ["O", 0.866, 0.8857, 0.9845], ["O", 0.3501, 0.125, 0.6916], ["O", 0.5393, 0.2899, 0.942], ["O", 0.2499, 0.9355, 0.6313], ["O", 0.3748, 0.3956, 0.983], ["O", 0.5937, 0.516, 0.8861], ["Al", 0.2638, 0.6206, 0.8059], ["O", 0.2636, 0.7531, 0.8933], ["O", 0.0269, 0.8434, 0.7532], ["O", 0.2319, 0.5461, 0.9474], ["Al", 0.2525, 0.6931, 0.5295], ["Al", 0.7476, 0.726, 0.7074], ["O", 0.8001, 0.0868, 0.7074], ["Al", 0.6539, 0.1031, 0.5082], ["O", 0.1154, 0.2225, 0.7407], ["O", 0.2762, 0.7821, 0.794], ["O", 0.7691, 0.0013, 0.5346], ["Al", 0.338, 0.8488, 0.932], ["O", 0.9644, 0.4712, 0.8824], ["Al", 0.2668, 0.7777, 0.6554], ["O", 0.6496, 0.0592, 0.8728], ["O", 0.7602, 0.2868, 0.8984], ["Al", 0.8048, 0.1059, 0.7701], ["O", 0.038, 0.0177, 0.5799], ["O", 0.9763, 0.5158, 0.5566], ["Al", 0.676, 0.6301, 0.8537], ["O", 0.7606, 0.7297, 0.764], ["Al", 0.7767, 0.5646, 0.771], ["O", 0.4166, 0.9427, 0.8965], ["Al", 0.993, 0.3507, 0.7533], ["Er", 0.2674, 0.9427, 0.8448], ["O", 0.4431, 0.8024, 0.6471], ["Al", 0.6322, 0.0124, 0.5945], ["O", 0.6145, 0.6218, 0.4486], ["O", 0.7117, 0.0643, 0.9586], ["O", 0.7225, 0.8641, 0.6732], ["O", 0.1081, 0.7223, 0.5519], ["O", 0.1011, 0.7549, 0.6331], ["Al", 0.9066, 0.5516, 0.6852], ["O", 0.9225, 0.5586, 0.6303], ["Al", 0.583, 0.3665, 0.6655], ["Al", 0.5521, 0.9276, 0.8695], ["O", 0.7848, 0.0424, 0.615], ["O", 0.7191, 0.223, 0.4814], ["O", 0.639, 0.1649, 0.7788], ["Al", 0.0916, 0.4758, 0.5214], ["Er", 0.5843, 0.8516, 0.7784], ["O", 0.5279, 0.9821, 0.7262], ["Al", 0.3198, 0.3855, 0.5007], ["O", 0.7614, 0.5516, 0.7123], ["O", 0.0508, 0.8778, 0.8531], ["Er", 0.3698, 0.4944, 0.592], ["O", 0.12, 0.1308, 0.9844], ["Al", 0.3585, 0.0572, 0.6417], ["O", 0.3247, 0.2609, 0.4662], ["Al", 0.1869, 0.8732, 0.7586], ["Er", 0.4762, 0.424, 0.8028], ["Al", 0.1043, 0.1534, 0.7947], ["O", 0.6169, 0.8533, 0.5732], ["O", 0.8978, 0.0615, 0.8945], ["O", 0.8302, 0.6798, 0.8484], ["O", 0.3255, 0.5358, 0.7608], ["Er", 0.1352, 0.2228, 0.5764], ["O", 0.9634, 0.2898, 0.9536], ["Er", 0.3927, 0.5874, 0.9089], ["Al", 0.09, 0.9189, 0.6195], ["O", 0.5794, 0.1329, 0.5598], ["Al", 0.2718, 0.2276, 0.7252], ["O", 0.3689, 0.5486, 0.8413], ["O", 0.129, 0.1182, 0.4467], ["O", 0.986, 0.9414, 0.6641], ["O", 0.2029, 0.8201, 0.705], ["Al", 0.8301, 0.9851, 0.6663], ["O", 0.6197, 0.6226, 0.9837], ["O", 0.148, 0.1099, 0.8491], ["O", 0.0582, 0.3229, 0.8061], ["O", 0.5354, 0.2844, 0.8501], ["O", 0.1996, 0.4198, 0.6125], ["Al", 0.753, 0.8341, 0.5391], ["O", 0.5042, 0.339, 0.6189], ["O", 0.5242, 0.014, 0.637], ["Al", 0.3372, 0.498, 0.7079], ["O", 0.3823, 0.8777, 0.4457], ["O", 0.5979, 0.2427, 0.7013], ["O", 0.0362, 0.5478, 0.4735], ["Al", 0.6096, 0.3526, 0.8971], ["Al", 0.4951, 0.6422, 0.6707], ["O", 0.2498, 0.945, 0.9603], ["O", 0.1524, 0.3292, 0.5189], ["O", 0.2554, 0.3669, 0.6937], ["Al", 0.5022, 0.7535, 0.5944], ["Al", 0.557, 0.8965, 0.6797], ["O", 0.3753, 0.7122, 0.5646], ["O", 0.2103, 0.0214, 0.7776], ["Al", 0.0342, 0.8136, 0.6973], ["O", 0.4008, 0.2513, 0.7604], ["O", 0.8804, 0.7645, 0.5628], ["Al", 0.0116, 0.4645, 0.8293], ["Er", 0.9906, 0.7523, 0.4954], ["O", 0.7671, 0.7706, 0.4868], ["O", 0.7496, 0.3493, 0.6565], ["Al", 0.7619, 0.1214, 0.91], ["Al", 0.0063, 0.0381, 0.8586], ["O", 0.0199, 0.7262, 0.9545], ["Er", 0.0582, 0.6834, 0.8919], ["O", 0.85, 0.2709, 0.7471]]}, "structure_after_r2scan": {"lattice_angstrom": [[10.88, 0.0, 0.0], [0.0, 10.88, 0.0], [0.0, 0.0, 31.319]], "sites_fractional": [["Si", 0.0308, 0.0157, 0.4361], ["Si", 0.2317, 0.2206, 0.4297], ["Si", 0.9788, 0.4765, 0.4321], ["Si", 0.2754, 0.7799, 0.4342], ["Si", 0.4869, 0.9777, 0.4347], ["Si", 0.774, 0.2716, 0.4374], ["Si", 0.5188, 0.5257, 0.4345], ["Si", 0.7264, 0.7297, 0.4361], ["Si", 0.1231, 0.3698, 0.3904], ["Si", 0.3789, 0.118, 0.3899], ["Si", 0.1302, 0.8782, 0.3901], ["Si", 0.3747, 0.6281, 0.392], ["Si", 0.6258, 0.3749, 0.3944], ["Si", 0.8787, 0.1235, 0.3953], ["Si", 0.6276, 0.8736, 0.3915], ["Si", 0.8752, 0.6275, 0.3926], ["Si", 0.9967, 0.2467, 0.3474], ["Si", 0.2533, 0.9995, 0.3456], ["Si", 0.0015, 0.751, 0.3482], ["Si", 0.2493, 0.5003, 0.3485], ["Si", 0.5021, 0.251, 0.3486], ["Si", 0.7532, 0.0018, 0.3492], ["Si", 0.5, 0.7505, 0.3472], ["Si", 0.7482, 0.4993, 0.3484], ["Si", 0.125, 0.125, 0.304], ["Si", 0.375, 0.375, 0.304], ["Si", 0.125, 0.625, 0.304], ["Si", 0.375, 0.875, 0.304], ["Si", 0.625, 0.125, 0.304], ["Si", 0.875, 0.375, 0.304], ["Si", 0.625, 0.625, 0.304], ["Si", 0.875, 0.875, 0.304], ["Si", 0.0, 0.0, 0.2605], ["Si", 0.25, 0.25, 0.2605], ["Si", 0.0, 0.5, 0.2605], ["Si", 0.25, 0.75, 0.2605], ["Si", 0.5, 0.0, 0.2605], ["Si", 0.75, 0.25, 0.2605], ["Si", 0.5, 0.5, 0.2605], ["Si", 0.75, 0.75, 0.2605], ["Si", 0.125, 0.375, 0.2171], ["Si", 0.375, 0.125, 0.2171], ["Si", 0.125, 0.875, 0.2171], ["Si", 0.375, 0.625, 0.2171], ["Si", 0.625, 0.375, 0.2171], ["Si", 0.875, 0.125, 0.2171], ["Si", 0.625, 0.875, 0.2171], ["Si", 0.875, 0.625, 0.2171], ["Si", 0.0, 0.25, 0.1737], ["Si", 0.25, 0.0, 0.1737], ["Si", 0.0, 0.75, 0.1737], ["Si", 0.25, 0.5, 0.1737], ["Si", 0.5, 0.25, 0.1737], ["Si", 0.75, 0.0, 0.1737], ["Si", 0.5, 0.75, 0.1737], ["Si", 0.75, 0.5, 0.1737], ["Si", 0.125, 0.125, 0.1303], ["Si", 0.375, 0.375, 0.1303], ["Si", 0.125, 0.625, 0.1303], ["Si", 0.375, 0.875, 0.1303], ["Si", 0.625, 0.125, 0.1303], ["Si", 0.875, 0.375, 0.1303], ["Si", 0.625, 0.625, 0.1303], ["Si", 0.875, 0.875, 0.1303], ["Si", 0.9969, 0.0025, 0.0889], ["Si", 0.2531, 0.2516, 0.0849], ["Si", 0.9996, 0.5019, 0.0853], ["Si", 0.2466, 0.7532, 0.0867], ["Si", 0.4965, 0.0053, 0.0839], ["Si", 0.7489, 0.2513, 0.086], ["Si", 0.4995, 0.4988, 0.0866], ["Si", 0.7467, 0.7526, 0.0871], ["Si", 0.1239, 0.3748, 0.0411], ["Si", 0.3791, 0.1357, 0.0363], ["Si", 0.1171, 0.8787, 0.0452], ["Si", 0.3697, 0.625, 0.0441], ["Si", 0.6286, 0.3784, 0.0415], ["Si", 0.8773, 0.1271, 0.0444], ["Si", 0.6233, 0.8776, 0.0415], ["Si", 0.8743, 0.6322, 0.0434], ["Si", 0.0205, 0.227, 0.9992], ["Si", 0.2209, 0.0206, 0.0031], ["Si", 0.9715, 0.7804, 0.0001], ["Si", 0.2638, 0.4863, 0.9982], ["Si", 0.4875, 0.2939, 0.992], ["Si", 0.7696, 0.9887, 0.0014], ["Si", 0.523, 0.7194, 0.0027], ["Si", 0.7378, 0.5231, 0.9999], ["Al", 0.8811, 0.3773, 0.9235], ["O", 0.0253, 0.4377, 0.7026], ["O", 0.1204, 0.5844, 0.8334], ["O", 0.4581, 0.7436, 0.9549], ["O", 0.2111, 0.7435, 0.4809], ["Er", 0.9052, 0.8177, 0.8097], ["O", 0.7666, 0.9522, 0.7909], ["O", 0.9198, 0.7061, 0.6954], ["O", 0.9229, 0.4848, 0.7827], ["O", 0.3368, 0.1528, 0.5998], ["O", 0.4961, 0.9913, 0.8191], ["Al", 0.4681, 0.2326, 0.5813], ["Al", 0.9794, 0.6367, 0.586], ["O", 0.506, 0.4824, 0.6951], ["O", 0.9232, 0.2029, 0.564], ["O", 0.8767, 0.3779, 0.4501], ["O", 0.5436, 0.6089, 0.6198], ["O", 0.7964, 0.4774, 0.9555], ["Al", 0.7695, 0.2396, 0.7031], ["O", 0.5527, 0.0206, 0.4789], ["Al", 0.5815, 0.1319, 0.8301], ["O", 0.9566, 0.0896, 0.8036], ["O", 0.3347, 0.6308, 0.6803], ["O", 0.597, 0.7729, 0.85], ["O", 0.6338, 0.5334, 0.801], ["O", 0.4565, 0.4903, 0.4792], ["O", 0.5797, 0.7352, 0.7106], ["Al", 0.519, 0.143, 0.7369], ["O", 0.9922, 0.9362, 0.478], ["O", 0.25, 0.5183, 0.526], ["Al", 0.8905, 0.0513, 0.5706], ["Er", 0.8942, 0.361, 0.6027], ["O", 0.4115, 0.343, 0.5477], ["O", 0.0593, 0.284, 0.6307], ["Al", 0.139, 0.3947, 0.661], ["O", 0.8683, 0.8832, 0.9863], ["O", 0.3662, 0.1262, 0.6949], ["O", 0.5396, 0.2848, 0.9434], ["O", 0.2571, 0.9411, 0.6359], ["O", 0.3853, 0.4054, 0.9823], ["O", 0.5948, 0.5087, 0.8883], ["Al", 0.2672, 0.6156, 0.8122], ["O", 0.2728, 0.7318, 0.8995], ["O", 0.0304, 0.8309, 0.7566], ["O", 0.2266, 0.5338, 0.9493], ["Al", 0.2488, 0.6806, 0.5313], ["Al", 0.7551, 0.7177, 0.7085], ["O", 0.8042, 0.0806, 0.7089], ["Al", 0.6567, 0.0993, 0.5092], ["O", 0.1273, 0.2208, 0.7436], ["O", 0.273, 0.777, 0.8006], ["O", 0.7679, 0.992, 0.5363], ["Al", 0.3454, 0.8404, 0.9332], ["O", 0.9717, 0.46, 0.8861], ["Al", 0.2765, 0.7807, 0.662], ["O", 0.6478, 0.0532, 0.8752], ["O", 0.761, 0.2803, 0.9009], ["Al", 0.8155, 0.1016, 0.7717], ["O", 0.0405, 0.9956, 0.5819], ["O", 0.9719, 0.4938, 0.5571], ["Al", 0.6634, 0.6183, 0.8512], ["O", 0.7652, 0.7319, 0.7643], ["Al", 0.7831, 0.5695, 0.7785], ["O", 0.4131, 0.9323, 0.8947], ["Al", 0.0014, 0.3483, 0.7545], ["Er", 0.2554, 0.9403, 0.8478], ["O", 0.4488, 0.8024, 0.6483], ["Al", 0.6374, 0.0054, 0.5947], ["O", 0.6248, 0.6263, 0.4485], ["O", 0.713, 0.0609, 0.9611], ["O", 0.7301, 0.8567, 0.6747], ["O", 0.1023, 0.7031, 0.5536], ["O", 0.1177, 0.7561, 0.6416], ["Al", 0.9106, 0.5457, 0.6866], ["O", 0.9215, 0.5514, 0.6309], ["Al", 0.5929, 0.3657, 0.6672], ["Al", 0.55, 0.9216, 0.8683], ["O", 0.7897, 0.0288, 0.6163], ["O", 0.7235, 0.2183, 0.4827], ["O", 0.6495, 0.1579, 0.7798], ["Al", 0.0909, 0.459, 0.522], ["Er", 0.6019, 0.8545, 0.7785], ["O", 0.5407, 0.9791, 0.7272], ["Al", 0.3447, 0.3967, 0.5012], ["O", 0.7684, 0.548, 0.7152], ["O", 0.0542, 0.884, 0.8519], ["Er", 0.3811, 0.4933, 0.5927], ["O", 0.123, 0.1236, 0.9857], ["Al", 0.3689, 0.0589, 0.6442], ["O", 0.3145, 0.2844, 0.4653], ["Al", 0.1885, 0.8686, 0.7636], ["Er", 0.4723, 0.4172, 0.8056], ["Al", 0.1125, 0.1552, 0.7977], ["O", 0.6169, 0.8455, 0.5736], ["O", 0.8987, 0.0589, 0.8961], ["O", 0.818, 0.6438, 0.8364], ["O", 0.3285, 0.5276, 0.7672], ["Er", 0.1348, 0.1899, 0.5749], ["O", 0.9663, 0.284, 0.9562], ["Er", 0.4043, 0.5747, 0.9148], ["Al", 0.0988, 0.9122, 0.6247], ["O", 0.5855, 0.1297, 0.5615], ["Al", 0.2816, 0.2283, 0.7273], ["O", 0.3704, 0.5392, 0.8482], ["O", 0.1325, 0.1212, 0.4501], ["O", 0.9923, 0.9387, 0.668], ["O", 0.2123, 0.8288, 0.7105], ["Al", 0.8361, 0.9778, 0.6683], ["O", 0.6239, 0.6174, 0.9865], ["O", 0.1498, 0.1121, 0.8528], ["O", 0.0676, 0.3241, 0.8079], ["O", 0.5409, 0.2783, 0.8509], ["O", 0.2139, 0.4757, 0.6213], ["Al", 0.7505, 0.8248, 0.5376], ["O", 0.5124, 0.339, 0.6206], ["O", 0.5333, 0.0119, 0.6385], ["Al", 0.3464, 0.4984, 0.7131], ["O", 0.3819, 0.8771, 0.4495], ["O", 0.6053, 0.2422, 0.7033], ["O", 0.0362, 0.5424, 0.4758], ["Al", 0.6109, 0.3444, 0.8981], ["Al", 0.5001, 0.6393, 0.6739], ["O", 0.2622, 0.9382, 0.9629], ["O", 0.1411, 0.3114, 0.5262], ["O", 0.2662, 0.3675, 0.6967], ["Al", 0.4999, 0.7491, 0.5956], ["Al", 0.5659, 0.8918, 0.6808], ["O", 0.3736, 0.7015, 0.566], ["O", 0.213, 0.0167, 0.7827], ["Al", 0.0448, 0.8061, 0.6994], ["O", 0.4097, 0.2489, 0.7635], ["O", 0.875, 0.7485, 0.5607], ["Al", 0.0124, 0.4622, 0.8313], ["Er", 0.9945, 0.7498, 0.4954], ["O", 0.7763, 0.7733, 0.4846], ["O", 0.7616, 0.3412, 0.6578], ["Al", 0.7613, 0.1135, 0.9116], ["Al", 0.0051, 0.0405, 0.8588], ["O", 0.0213, 0.7205, 0.9567], ["Er", 0.0969, 0.6291, 0.9065], ["O", 0.8612, 0.264, 0.7481]]}, "definitions": "The barrier for holes is the channel's valence edge less the insulator's, and that for electrons is the insulator's conduction edge less the channel's. By our own rule, the glass's valence edge passes over one filled level for every 20 anions, which in oxides usually puts it 0.2 to 0.7 eV under the highest, and with nitrogen can put it further. Its conduction edge passes over up to as many empty levels that are spread over fewer than ten atoms.", "run_times": ["r²SCAN and HSE06 on the channel's crystal in our DFT code (8 atoms): 26 s on 16 vCPUs (Intel Xeon).", "melt, quench and vibrations of the glass with PET-MAD, 6 runs (115 atoms): 2,138 to 3,420 s each on 4 vCPUs (AMD EPYC).", "r²SCAN relaxation of the glass in our DFT code, 6 runs (115 atoms): 118 to 234 s each on 16 vCPUs (AMD EPYC, Intel Xeon).", "levels of the glass in our DFT code, once with HSE06 and twice with dielectric-dependent PBE0, 6 runs (115 atoms): 159 to 412 s each on 16 vCPUs (AMD EPYC, Intel Xeon).", "melt and quench of the insulator on the channel with PET-MAD, 10 runs (229 atoms): 986 to 1,434 s each on 16 vCPUs (AMD EPYC).", "r²SCAN relaxation of the stack in our DFT code, 10 runs (229 atoms): 98 to 187 s each on 16 vCPUs (AMD EPYC, Intel Xeon)."]}